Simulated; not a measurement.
{"formula": "Cs2AgHgCl6", "space_group": "I4/mmm", "property": "orbital make-up of the electronic states", "method": {"name": "r²SCAN+rVV10, with Löwdin's projections of the states", "program": "our DFT code", "known_error": "In our tests on 61 crystals, our DFT code and VASP agreed within 0.05 eV on a centre and 1 point on a share nine times in ten, but another choice of orbitals often changes a share by 10 to 60% of itself, and typically moves a centre by 0.1 eV, or by 0.3 for an early metal's d and 0.7 for a metal's p."}, "notes": ["Our DFT code projects the states on free atoms' orbitals, made orthogonal by Löwdin's method, and our own script averages over energy, so counts and shares are approximate.", "A shell's centre is the mean energy of the middle 80% of its filled states, over all its element's atoms, and its marks are the means around their 10% and 90% points. Its count includes its share of the bonds, so a formally empty shell has one too.", "Energies are from the valence-band top, and states are counted down to −12 eV, or −17 for Cs 5p, Hg 5d and Cl 3p. A shell may have gaps between its marks, so its centre is a mean and needn't be a level. Weight in a distant band can pull a mark far out, and the centre too.", "The shares of the highest filled and the lowest empty state are means over any states that are degenerate with them. Those within 0.3 eV can differ, since a flatter band nearby can outweigh that state.", "The rest of the states lies in shells that aren't named, such as most elements' outer s, or in no orbital, as between the atoms. Most metals' empty p shells aren't projected on, so their neighbours' counts and shares take in part of that weight.", "The empty d shell of Cs isn't projected on, so the other atoms' shares take in part of that weight.", "These states are calculated without spin–orbit coupling, which would split Cs 5p and Hg 5d.", "The remaining notes are on the crystal's structure and ground state.", "r²SCAN+rVV10 can choose the wrong magnetic order, or give one to a crystal that really has none."], "caution": "The crystal's structure or ground state is in some doubt; see the notes after the results.", "values": {"filled_shells": {"Cs 5p": {"electrons_per_atom": 6.0, "centre_eV": -6.94, "lower_mark_eV": -7.1, "upper_mark_eV": -6.7}, "Ag 4d": {"electrons_per_atom": 9.5, "centre_eV": -3.47, "lower_mark_eV": -4.7, "upper_mark_eV": -1.5}, "Hg 5d": {"electrons_per_atom": 9.9, "centre_eV": -6.32, "lower_mark_eV": -7.0, "upper_mark_eV": -4.5}, "Cl 3p": {"electrons_per_atom": 5.6, "centre_eV": -2.3, "lower_mark_eV": -4.8, "upper_mark_eV": -1.3}}, "shares_within_0.3_eV_of_the_valence_band_top_percent": {"Cl 3p": 67, "Ag 4d": 25, "Hg 5d": 4, "the rest": 3}, "shares_within_0.3_eV_of_the_conduction_band_bottom_percent": {"Cl 3p": 63, "Ag 4d": 29, "Hg 5d": 5, "the rest": 4}, "shares_of_the_highest_filled_state_percent": {"Cl 3p": 68, "Ag 4d": 22, "Hg 5d": 7, "the rest": 2}, "shares_of_the_lowest_empty_state_percent": {"Cl 3p": 63, "Ag 4d": 24, "Hg 5d": 7, "the rest": 6}}, "structure": {"cell": {"a": 7.427, "c": 10.515}, "sites": [["Cs", "4d", 0, 0.5, 0.25], ["Ag", "2a", 0, 0, 0], ["Hg", "2b", 0, 0, 0.5], ["Cl", "4e", 0, 0, 0.2709], ["Cl", "8h", 0.2344, 0.2344, 0]], "relaxed_in": "r²SCAN+rVV10", "starting_structure": "a calculated one, made by putting other elements into a structure from the Materials Project or the Crystallography Open Database and relaxing it with the learned potential PET-OMat"}, "ground_state": {"method": "r²SCAN+rVV10", "program": "our DFT code", "energy_above_hull_meV_per_atom": 9, "magnetic_order": "antiferromagnetic"}, "notes_on_the_results": {"notes": ["The highest energy at which Cs 5p holds most of the states is −6.79 eV, and the next band begins 0.25 eV above that.", "The remaining notes are on the crystal's structure and ground state.", "In r²SCAN+rVV10, a gap as narrow as this crystal's is often half the real one, or less."]}, "run_times": {"this_property": ["Our DFT code, r²SCAN+rVV10 single point with density of states (20 atoms, 5×5×5 k-mesh, 9×9×9 k-mesh for the density of states, spin-polarised): 2.9 min on 16 vCPUs (Intel Xeon)."]}}